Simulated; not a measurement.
{"formula": "Mn2Ni2IrPtAl2", "space_group": "P-4m2", "property": "relaxed structure and formation energy", "method": {"name": "r²SCAN", "program": "our DFT code", "known_error": "On magnetic metals in our tests, it missed measured formation enthalpies by 0.08 eV per atom and volumes by 2% on average. Its competing phases and elements may have used any of our builds. Put on one zero, their energies agreed within 0.13 meV per atom in nine of ten, but about one magnetic run in fifty ended in another state."}, "notes": ["A learned potential took the relaxation's first steps, and DFT finished it. No distortion of lower symmetry was looked for, except any that an order of spins or orbitals brings, so the crystal may be unstable against one.", "The values with spin–orbit coupling rest on a further run, with no atom moved and the spins started along c. All the others leave it out. In our tests on six compounds, our DFT code and VASP differed by 0.01 eV per atom on average in the coupling's effect on the formation energy.", "The hull is built from a list of measured and predicted phases of these elements, in the same method. Most of those were relaxed by a learned potential and then loosely by DFT, which in a few left the potential's cell as it was.", "In our tests the cohesive energies of 22 transition metals missed by 0.4 eV per atom on average, and a compound carries its elements' errors in proportion.", "The states at the Fermi level are averaged over about 0.1 eV.", "A label such as Ni1 counts that element's sites, in the structure's order.", "Our list of phases has no other structure of this formula, so none was compared.", "r²SCAN can give a metal moments that are too large, or that the real one lacks, and can choose the wrong order."], "values": {"formation_energy_eV_per_atom": -0.675, "energy_above_hull_meV_per_atom": 26, "cohesive_energy_eV_per_atom": 5.14, "band_gap_eV": 0.0, "states_at_fermi_level_per_eV_per_atom": 0.45, "unenhanced_sommerfeld_coefficient_mJ_per_K2_per_mol_of_atoms": 1.05, "density_g_per_cm3": 10.47, "volume_Å3_per_atom": 13.26, "magnetic_order": "ferromagnetic", "kind_of_order_is_decided_in_this_method": true, "net_moment_μB_per_formula_unit": 9.72, "formation_energy_with_spin_orbit_eV_per_atom": -0.665, "band_gap_with_spin_orbit_eV": 0.0, "states_at_fermi_level_with_spin_orbit_per_eV_per_atom": 0.44, "dimensions_of_bonding": 3, "is_polar": false, "nearest_neighbours_Å": {"Ir–Al": 2.57, "Ni–Al": 2.57, "Mn–Ni": 2.58, "Mn–Pt": 2.59}, "neighbours": {"Mn": "4 Ni (2 at 2.58 and 2 at 2.59 Å), 2 Ir at 2.58 Å, 2 Pt at 2.59 Å and 6 Al (4 at 2.96, 1 at 2.99 and 1 at 3.06 Å)", "Ni1": "4 Al at 2.57 Å, 4 Mn at 2.58 Å, 4 Ir at 2.96 Å and 2 Pt at 3.02 Å", "Ni2": "4 Mn at 2.59 Å, 4 Al at 2.60 Å, 4 Pt at 2.96 Å and 2 Ir at 3.02 Å", "Ir": "4 Al at 2.57 Å, 4 Mn at 2.58 Å and 6 Ni (4 at 2.96 and 2 at 3.02 Å)", "Pt": "4 Mn at 2.59 Å, 4 Al at 2.60 Å and 6 Ni (4 at 2.96 and 2 at 3.02 Å)", "Al": "4 Ni (2 at 2.57 and 2 at 2.60 Å), 2 Ir at 2.57 Å, 2 Pt at 2.60 Å and 6 Mn (4 at 2.96, 1 at 2.99 and 1 at 3.06 Å)"}, "lowest_mixture_of_other_formulas": [{"formula": "Ni2MnAl", "space_group": "I4/mmm", "share_of_atoms": 0.5, "formation_energy_eV_per_atom": -0.505, "structure_is_by_analogy": true}, {"formula": "IrAl", "space_group": "Pm-3m", "share_of_atoms": 0.25, "formation_energy_eV_per_atom": -1.037, "structure_is_from": "the Materials Project"}, {"formula": "MnPt", "space_group": "P4/mmm", "share_of_atoms": 0.25, "formation_energy_eV_per_atom": -0.76, "structure_is_from": "the Materials Project"}], "energy_above_that_mixture_meV_per_atom": 26}, "structure": {"cell": {"a": 4.189, "c": 6.043}, "sites": [["Mn", "2g", 0, 0.5, 0.2483], ["Ni", "1a", 0, 0, 0], ["Ni", "1c", 0.5, 0.5, 0.5], ["Ir", "1b", 0.5, 0.5, 0], ["Pt", "1d", 0, 0, 0.5], ["Al", "2g", 0, 0.5, 0.7539]], "relaxed_in": "r²SCAN", "before_relaxation": {"source": "a calculated one from the Open Quantum Materials Database", "space_group": "P-4m2", "cell": {"a": 4.223, "c": 5.962}, "sites": [["Mn", "2g", 0, 0.5, 0.2458], ["Ni", "1a", 0, 0, 0], ["Ni", "1c", 0.5, 0.5, 0.5], ["Ir", "1b", 0.5, 0.5, 0], ["Pt", "1d", 0, 0, 0.5], ["Al", "2g", 0, 0.5, 0.7525]]}}, "notes_on_the_results": {"notes": ["The formation energy is relative to antiferromagnetic δ-Mn (lower in r²SCAN than its usual form), ferromagnetic fcc Ni, fcc Ir, fcc Pt and fcc Al."]}, "run_times": {"relaxation_and_ground_state": ["The learned potential PET-OMat, first guess at the structure, which DFT may not use (8 atoms): 9 s on 4 vCPUs (AMD EPYC).", "Our DFT code, r²SCAN single point, 10 runs (spin-polarised): from 10 s (8 atoms, 96 k-points) to 44 s (16 atoms, 196 k-points, light settings) on 4 vCPUs (AMD EPYC), summing to 4.2 min.", "Our DFT code, r²SCAN single point, 7 runs (spin-polarised): from 15 s (16 atoms, 200 k-points, light settings) to 55 s (32 atoms, 128 k-points, light settings) on 16 vCPUs (AMD EPYC), summing to 3.1 min.", "Our DFT code, r²SCAN relaxation, 7 runs (spin-polarised): from 13 s (8 atoms, 384 k-points, 2 steps) to 37 s (16 atoms, 243 k-points, 8 steps) on 16 vCPUs (AMD EPYC), summing to 2.7 min.", "Our DFT code, r²SCAN single point with band energies (8 atoms, 810 k-points, bands at 207 k-points, spin-polarised): 22 s on 16 vCPUs (AMD EPYC).", "Our DFT code, r²SCAN single point with density of states (8 atoms, 245 k-points, 1,960-point k-mesh for the density of states, spin-polarised): 14 s on 16 vCPUs (AMD EPYC).", "Our DFT code, r²SCAN+SOC single point with density of states (8 atoms, 245 k-points, 1,960-point k-mesh for the density of states): 33 s on 16 vCPUs (AMD EPYC).", "Together these used 2.1 vCPU-hours."]}}